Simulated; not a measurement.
{"formula": "ZrTa2Se6", "space_group": "C2/m", "property": "orbital make-up of the electronic states", "method": {"name": "r²SCAN+rVV10, with Löwdin's projections of the states", "program": "our DFT code", "known_error": "In our tests on 61 crystals, our DFT code and VASP agreed within 0.05 eV on a centre and 1 point on a share nine times in ten, but another choice of orbitals often changes a share by 10 to 60% of itself, and typically moves a centre by 0.1 eV, or by 0.3 for an early metal's d and 0.7 for a metal's p."}, "notes": ["Our DFT code projects the states on free atoms' orbitals, made orthogonal by Löwdin's method, and our own script averages over energy, so counts and shares are approximate.", "A shell's centre is the mean energy of the middle 80% of its filled states, over all its element's atoms, and its marks are the means around their 10% and 90% points. Its count includes its share of the bonds, so a formally empty shell has one too.", "Energies are from the Fermi level, and states are counted down to −17 eV. A shell may have gaps between its marks, so its centre is a mean and needn't be a level. Weight in a distant band can pull a mark far out, and the centre too.", "Densities of states are of both spins, and are converged to about 5%, except beside narrow peaks and in dips. Those at the Fermi level are averaged over about 0.1 eV, so beside a steep edge they take in its tail.", "The rest of the states lies in shells that aren't named, such as most elements' outer s, or in no orbital, as between the atoms. Most metals' empty p shells aren't projected on, so their neighbours' counts and shares take in part of that weight.", "These states are calculated without spin–orbit coupling, which would split Se 4p and Ta 5d."], "structure": {"cell": {"a": 13.99, "b": 3.573, "c": 8.804, "beta": 108.79}, "sites": [["Zr", "2a", 0, 0, 0], ["Ta", "4i", 0.33, 0, 0.6612], ["Se", "4i", 0.0305, 0, 0.3168], ["Se", "4i", 0.3088, 0, 0.3584], ["Se", "4i", 0.3534, 0, 0.9674]], "relaxed_in": "r²SCAN+rVV10", "starting_structure": "a calculated one, made by putting other elements into a structure from the Materials Project or the Crystallography Open Database and relaxing it with the learned potential PET-OMat"}, "values": {"filled_shells": {"Zr 4d": {"electrons_per_atom": 2.8, "centre_eV": null, "lower_mark_eV": null, "upper_mark_eV": -1.1}, "Ta 5d": {"electrons_per_atom": 3.8, "centre_eV": null, "lower_mark_eV": null, "upper_mark_eV": -0.5}, "Se 4p": {"electrons_per_atom": 4.4, "centre_eV": -3.59, "lower_mark_eV": -5.5, "upper_mark_eV": -1.7}}, "states_at_the_fermi_level_per_eV_per_atom": 0.47, "mean_states_per_eV_per_atom_in_ranges_from_the_fermi_level": {"−1.5 to 0 eV": 0.25, "−0.3 to 0 eV": 0.39, "0 to 0.3 eV": 0.54, "0 to 1.5 eV": 0.5}, "shares_at_the_fermi_level_percent": {"Ta 5d": 59, "Se 4p": 25, "Zr 4d": 11, "the rest": 5}, "states_at_the_fermi_level_per_eV_per_atom_of_its_element": {"Zr 4d": 0.48, "Ta 5d": 1.24, "Se 4p": 0.18}}, "ground_state": {"method": "r²SCAN+rVV10", "program": "our DFT code", "energy_above_hull_meV_per_atom": 41, "magnetic_order": "none"}, "notes_on_the_results": {"notes": ["Part of Zr 4d lies far down, among the s bands, which pull its lower mark down to −9.8 eV, and can pull its centre too, which comes out at −3.65 eV, so neither is given as a value.", "Part of Ta 5d lies far down, among the s bands, which pull its lower mark down to −9.3 eV, and can pull its centre too, which comes out at −3.67 eV, so neither is given as a value.", "Within 1.5 eV of the Fermi level the density of states, per eV and atom and averaged over about 0.1 eV, is highest (0.64) at the upper end of that range. Within 1.5 eV of the Fermi level it is lowest (0.13) at −0.90 eV."]}, "run_times": {"this_property": ["Our DFT code, r²SCAN+rVV10 single point with density of states (9 atoms, 500 k-points, 2,888-point k-mesh for the density of states): 60 s on 16 vCPUs (AMD EPYC)."]}}